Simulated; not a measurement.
{"material": "AlN with Hf on 18.8% of the cation sites and compensating vacancies on 6.25% of the cation sites, stress-free", "wanted": "its permittivity, stiffness and piezoelectric constants", "series": ["AlN with 3n Hf on cation sites and n cation vacancies, in a cell of 48 formula units, stress-free: the number n changes", "Wurtzites with 9 Hf on cation sites and 3 cation vacancies, in a cell of 48 formula units, stress-free: the host changes", "AlN with 9 X on cation sites and 3 cation vacancies, in a cell of 48 formula units, stress-free: the element X changes"], "method": "Plane-wave PAW DFT in our DFT code, at 0 K, in a neutral periodic cell of 48 formula units, Al36Hf9N48, with a smooth cutoff centred at 570 eV (510 in HSE06). Structures were searched with the learned potential PET-MAD, and relaxed on the forces of r²SCAN+rVV10. The cations are in one fixed quasi-random arrangement. Vacancies and guest anions are on the lowest sites that a search of the stress-free phase found. The cell's a and c are relaxed, and it keeps its hexagonal shape. Values in r²SCAN, PBEsol, LDA and HSE06 are each relaxed again in that functional, on its own lattice. Gaps are between the last filled and the first empty level on four k-points that include Γ, after a search for lower electronic states. Optical permittivities and Born charges are by perturbation theory, on k-points that our DFT code refines. The ions' harmonic response, the stiffness and the Berry phases are by finite differences on the k-point (¼, ¼, ¼), and in HSE06 on those four points.", "definitions": "Permittivities are relative and at fixed strain, stiffnesses are at fixed field, and piezoelectric constants are the proper ones. All are those of one domain, with no part from moving walls, hopping defects or a change of phase. Axis 3 is c, from a cation to the anion that it bonds along c, and the tensors are averaged about it. d33f = e33/C33 and e31f = e31 − e33·C13/C33 are a clamped film's, kt² = e33²/(e33² + ε₀·ε33·C33), and the sound speed is the longitudinal one at open circuit. The effective polar frequency is that at which one vibration with all the Born charges' strength would give the ions' part of the permittivity. The shifts are means along axis 3, for a field or a strain along it, and linearity is tested only there. Coordinations are Hoppe's effective ones.", "known_errors": ["Mean errors of r²SCAN+rVV10 against measurements at room temperature, with marks that were set beforehand: undoped wurtzites' stiffness, 5% on 15 values (mark 10%); undoped wurtzites' piezoelectric constants, 17% on 6 values (mark 20%); undoped wurtzites' static permittivity, 8% on 5 values (mark 15%); AlScN's stiffness, 5% on 14 values (mark 10%) and 8% on 6 changes with doping (mark 50%); AlScN's piezoelectric constants e, 10% on 11 values (mark 20%) and 22% on 2 changes with doping (mark 50%); AlScN's piezoelectric constants d, 13% on 7 values (mark 30%); d33 in wurtzite alloys other than AlScN, 57% on 4 values (mark 30%), which misses; their gain in d33, 37% on 6 changes with doping (mark 50%); AlN alloys' coupling, 36% on 7 values (mark 30%) and 65% on 2 changes with doping (mark 50%), which misses; AlN alloys' sound speed, 6% on 5 values (mark 7%) and 20% on 3 changes with doping (mark 50%); AlN alloys' static permittivity, 19% on 8 values (mark 20%); wurtzites' optical permittivity, 12% on 11 values (mark 10%) and 37% on 5 changes with doping (mark 50%), which misses.", "For AlN and its alloys alone, the sizes were off by these amounts: static permittivity −35 to +15% (9 values); constants e −13 to +24% (14 values); constants d −22 to +28% (9 values); coupling −4 to +94% (7 values); stiffness −16 to +14% (19 values); optical permittivity −6 to −3% (3 values).", "Most alloys' measured values are films' or resonators', and laboratories differ by up to about half, so that error may not all be the method's. Strained films, GaN's piezoelectric constants and hosts other than AlN, GaN and ZnO weren't checked against measurements.", "Against denser k-meshes, in three alloys, the semilocal permittivities, stiffnesses and e33 moved by 0.2% at most, and the shears' e by under 2%.", "In 8 polar cells VASP, along our DFT code's patterns of shifts, differed on average by 12.6% in the ions' part of ε33, 1.2% in e33 and 0.3% in C33.", "In 12 nitride alloys, the standard deviation between two or three quasi-random arrangements was 0 to 8% in e33, 1 to 12% in d33f and 0 to 5% in ε33."], "phases": {"wurtzite": {"static_permittivity_33": {"r²SCAN+rVV10": 15.66, "r²SCAN": 15.74, "PBEsol": 16.61, "LDA": 16.2, "HSE06": 15.37}, "static_permittivity_11": {"r²SCAN+rVV10": 8.98, "r²SCAN": 8.97, "PBEsol": 9.52, "LDA": 9.37, "HSE06": 8.86}, "optical_permittivity_33": {"r²SCAN+rVV10": 5.05, "r²SCAN": 5.02, "PBEsol": 5.54, "LDA": 5.48, "HSE06": 4.85}, "optical_permittivity_11": {"r²SCAN+rVV10": 4.79, "r²SCAN": 4.76, "PBEsol": 5.21, "LDA": 5.16, "HSE06": 4.62}, "e33_C_per_m2": {"r²SCAN+rVV10": 2.9, "r²SCAN": 2.91, "PBEsol": 2.98, "LDA": 3.01, "HSE06": 2.89}, "e31_C_per_m2": {"r²SCAN+rVV10": -0.49, "r²SCAN": -0.44, "PBEsol": -0.46, "LDA": -0.5, "HSE06": -0.43}, "e15_C_per_m2": {"r²SCAN+rVV10": -0.3, "r²SCAN": -0.29, "PBEsol": -0.31, "LDA": -0.33, "HSE06": -0.3}, "d33_pm_per_V": {"r²SCAN+rVV10": 18.1, "r²SCAN": 17.9, "PBEsol": 21.7, "LDA": 21.3, "HSE06": 18.3}, "d31_pm_per_V": {"r²SCAN+rVV10": -5.6, "r²SCAN": -5.3, "PBEsol": -6.7, "LDA": -6.8, "HSE06": -5.5}, "d15_pm_per_V": {"r²SCAN+rVV10": -3.2, "r²SCAN": -3.0, "PBEsol": -3.5, "LDA": -3.6, "HSE06": -3.1}, "d33f_pm_per_V": {"r²SCAN+rVV10": 12.62, "r²SCAN": 12.88, "PBEsol": 14.61, "LDA": 13.94, "HSE06": 12.95}, "e31f_C_per_m2": {"r²SCAN+rVV10": -1.89, "r²SCAN": -1.81, "PBEsol": -2.04, "LDA": -2.12, "HSE06": -1.84}, "thickness_coupling_kt2_percent": {"r²SCAN+rVV10": 20.9, "r²SCAN": 21.2, "PBEsol": 22.9, "LDA": 22.6, "HSE06": 21.5}, "C33_GPa": {"r²SCAN+rVV10": 230, "r²SCAN": 226, "PBEsol": 204, "LDA": 216, "HSE06": 223}, "C11_GPa": {"r²SCAN+rVV10": 311, "r²SCAN": 310, "PBEsol": 289, "LDA": 302, "HSE06": 310}, "C12_GPa": {"r²SCAN+rVV10": 133, "r²SCAN": 130, "PBEsol": 128, "LDA": 136, "HSE06": 132}, "C13_GPa": {"r²SCAN+rVV10": 111, "r²SCAN": 107, "PBEsol": 108, "LDA": 116, "HSE06": 109}, "C44_GPa": {"r²SCAN+rVV10": 95, "r²SCAN": 95, "PBEsol": 88, "LDA": 92, "HSE06": 96}, "sound_speed_along_c_km_per_s": {"r²SCAN+rVV10": 7.57, "r²SCAN": 7.53, "PBEsol": 7.24, "LDA": 7.34, "HSE06": 7.49}, "gap_eV": {"r²SCAN+rVV10": 2.91, "r²SCAN": 2.94, "PBEsol": 2.5, "LDA": 2.45, "HSE06": 3.75}, "lattice_constants_A": {"r²SCAN+rVV10": [3.218, 4.944], "r²SCAN": [3.222, 4.96], "PBEsol": [3.227, 4.936], "LDA": [3.203, 4.892], "HSE06": [3.223, 4.942]}, "what_explains_them_in_r²SCAN+rVV10": {"c_over_a": 1.536, "mean_u": 0.3997, "least_and_most_buckling_of_a_column_A": [0.08, 0.62], "volume_per_cation_site_A3": 22.17, "density_g_per_cm3": 5.072, "by_element": {"Al": {"coordination": 4.0, "bond_A": 1.896, "bader_charge_e": 2.5, "born_charge_11_33_e": [2.62, 2.78], "shift_against_N_pm_per_MV_per_cm": 0.35, "shift_against_N_pm_per_percent_of_strain": 1.26}, "Hf": {"coordination": 4.1, "bond_A": 2.058, "bader_charge_e": 2.35, "born_charge_11_33_e": [3.63, 4.25], "shift_against_N_pm_per_MV_per_cm": 0.68, "shift_against_N_pm_per_percent_of_strain": 2.41}, "N": {"coordination": 3.6, "bond_A": 1.917, "bader_charge_e": -2.32, "born_charge_11_33_e": [-2.65, -2.88]}}, "largest_shear_stress_that_the_held_shape_leaves_GPa": 1.3, "vacancies'_and_guest_anions'_sites": [{"what": "cation vacancy", "bonded_sites": ["N", "N", "N", "N"], "nearest_dopant_A": 3.1, "nearest_vacancy_A": 4.5}, {"what": "cation vacancy", "bonded_sites": ["N", "N", "N", "N"], "nearest_dopant_A": 3.1, "nearest_vacancy_A": 5.5}, {"what": "cation vacancy", "bonded_sites": ["N", "N", "N", "N"], "nearest_dopant_A": 3.1, "nearest_vacancy_A": 4.5}], "effective_polar_frequency_11_33_per_cm": [621, 420], "ions'_part_of_the_permittivity_33": {"linear": 10.61, "between fields of ±1 MV/cm": 10.6}, "with_the_ions_clamped": {"e33_C_per_m2": -0.4, "C33_GPa": 412}, "ions'_part_of_e33_C_per_m2": {"linear": 3.3, "between strains of ±0.5%": 3.3}}}}, "changes": {"from": "AlN, stress-free", "the wurtzite phase's static permittivity along c": {"r²SCAN+rVV10": 6.51, "r²SCAN": 6.57, "PBEsol": 6.82, "LDA": 6.67, "HSE06": 6.22, "methods_agree_on_the_sign": "yes"}, "the wurtzite phase's e33, in C/m²": {"r²SCAN+rVV10": 1.39, "r²SCAN": 1.45, "PBEsol": 1.39, "LDA": 1.37, "HSE06": 1.36, "methods_agree_on_the_sign": "yes"}, "the wurtzite phase's d33 with its plane clamped, in pm/V": {"r²SCAN+rVV10": 8.7, "r²SCAN": 9.07, "PBEsol": 10.13, "LDA": 9.51, "HSE06": 8.93, "methods_agree_on_the_sign": "yes"}, "the wurtzite phase's thickness coupling kt², in %": {"r²SCAN+rVV10": 14.1, "r²SCAN": 14.8, "PBEsol": 15.3, "LDA": 14.7, "HSE06": 14.4, "methods_agree_on_the_sign": "yes"}, "the wurtzite phase's C33, in GPa": {"r²SCAN+rVV10": -154, "r²SCAN": -158, "PBEsol": -150, "LDA": -155, "HSE06": -158, "methods_agree_on_the_sign": "yes"}}, "r²SCAN+rVV10_structure_of_the_wurtzite_phase": {"cell_A": [[9.654, 0.0, 0.0], [0.0, 11.147, 0.0], [0.0, 0.0, 9.888]], "fractional_positions": {"Al": "0.0006 0.0019 0.0041; 0.1618 0.2529 0.0022; 0.9982 0.1642 0.2533; 0.1531 0.4152 0.2480; 0.9977 0.9984 0.5035; 0.1560 0.2484 0.5043; 0.9972 0.1655 0.7531; 0.1595 0.4100 0.7557; 0.0019 0.5019 0.9977; 0.1592 0.7500 0.9848; 0.9986 0.6703 0.2544; 0.1458 0.9206 0.2570; 0.9978 0.5005 0.5056; 0.9966 0.6666 0.7503; 0.1618 0.9221 0.7479; 0.4994 0.2561 0.0113; 0.3289 0.1794 0.2529; 0.5089 0.2418 0.5013; 0.3269 0.1614 0.7515; 0.3325 0.4998 0.0197; 0.4959 0.7452 0.9887; 0.5197 0.7494 0.5143; 0.5017 0.9204 0.7281; 0.8341 0.2498 0.0011; 0.6612 0.1573 0.2525; 0.6763 0.9962 0.5057; 0.8320 0.2452 0.5060; 0.6715 0.1640 0.7516; 0.8413 0.4157 0.7573; 0.6653 0.5009 0.9989; 0.8415 0.7489 0.0006; 0.8371 0.9209 0.2554; 0.6816 0.5031 0.5134; 0.8458 0.7489 0.5032; 0.6794 0.6718 0.7591; 0.8423 0.9148 0.7484", "Hf": "0.3353 0.0014 0.0218; 0.3344 0.9977 0.4672; 0.5032 0.4094 0.7329; 0.3216 0.6886 0.2624; 0.3427 0.4829 0.4594; 0.3234 0.6669 0.7225; 0.6706 0.9984 0.9961; 0.8302 0.4160 0.2493; 0.6628 0.6761 0.2456", "N": "0.9940 0.0051 0.1935; 0.1582 0.2531 0.1933; 0.9947 0.1646 0.4466; 0.1446 0.4060 0.4398; 0.9986 0.0044 0.6953; 0.1615 0.2470 0.6975; 0.9980 0.1670 0.9452; 0.1675 0.4171 0.9485; 0.0038 0.5069 0.1867; 0.1464 0.7635 0.1815; 0.9797 0.6502 0.4363; 0.1513 0.9209 0.4431; 0.0021 0.4985 0.6995; 0.1519 0.7591 0.7256; 0.9955 0.6620 0.9425; 0.1614 0.9208 0.9456; 0.3070 0.0113 0.2250; 0.4989 0.2228 0.1902; 0.3316 0.1887 0.4459; 0.5268 0.4070 0.5001; 0.3272 0.0007 0.6946; 0.4996 0.2281 0.6961; 0.3296 0.1759 0.9442; 0.4960 0.4201 0.9494; 0.3113 0.5084 0.2191; 0.4901 0.7519 0.1753; 0.3614 0.6631 0.4691; 0.5166 0.9098 0.4881; 0.3162 0.4841 0.6822; 0.5150 0.7495 0.7061; 0.3290 0.6596 0.9450; 0.4956 0.9079 0.9304; 0.6867 0.0023 0.1927; 0.8314 0.2395 0.1926; 0.6702 0.1600 0.4479; 0.8333 0.4105 0.4576; 0.6780 0.0008 0.7055; 0.8329 0.2512 0.6984; 0.6665 0.1795 0.9409; 0.8355 0.4154 0.9508; 0.6691 0.5066 0.1853; 0.8438 0.7606 0.1899; 0.6749 0.6653 0.4556; 0.8365 0.9140 0.4483; 0.6861 0.5087 0.7067; 0.8373 0.7518 0.6955; 0.6714 0.6689 0.9502; 0.8492 0.9101 0.9393"}}, "run_times": ["one phase's search with PET-MAD, and its r²SCAN+rVV10 relaxations in our DFT code (93 atoms): 998 s on 4 vCPUs (AMD EPYC).", "one phase's search with PET-MAD, and its r²SCAN+rVV10 relaxations in our DFT code (93 atoms): 1,811 s on 8 vCPUs (AMD EPYC).", "r²SCAN+rVV10 relaxations and responses to fields and strains, for 1 phase, in our DFT code (93 atoms): 1,068 s on 8 vCPUs (AMD EPYC).", "the phases relaxed again in r²SCAN, in our DFT code, with steps from PET-MAD (93 atoms): 62 s on 4 vCPUs (AMD EPYC).", "r²SCAN relaxations and responses to fields and strains, for 1 phase, in our DFT code (93 atoms): 682 s on 8 vCPUs (AMD EPYC).", "the phases relaxed again in PBEsol, in our DFT code, with steps from PET-MAD (93 atoms): 41 s on 4 vCPUs (AMD EPYC).", "PBEsol relaxations and responses to fields and strains, for 1 phase, in our DFT code (93 atoms): 536 s on 8 vCPUs (AMD EPYC).", "the phases relaxed again in LDA, in our DFT code, with steps from PET-MAD (93 atoms): 45 s on 4 vCPUs (AMD EPYC).", "LDA relaxations and responses to fields and strains, for 1 phase, in our DFT code (93 atoms): 389 s on 8 vCPUs (AMD EPYC).", "HSE06 relaxations and responses to fields and strains, for 1 phase, in our DFT code (93 atoms): 148 s on one H200."]}